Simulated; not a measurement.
{"formula": "La3IrO7", "space_group": "Cmcm", "property": "infrared spectrum", "method": {"name": "PBEsol+U (U = 2.5 eV on Ir), from the harmonic vibrations at Γ and the Born charges", "program": "dft", "known_error": "In our tests of r²SCAN on 200 measured infrared and Raman lines of 41 crystals, half of the frequencies were within 1.6% and nine in ten within 7%, soft ones worst, but no intensity was compared with a measurement; none of those tests was on a magnet or was in PBEsol+U."}, "notes": ["By symmetry, the optical modes are 8Ag + 8B1g + 5B2g + 6B3g, seen in Raman spectra alone; 9B1u + 11B2u + 9B3u, seen in infrared spectra alone; and 7Au, seen in neither.", "Only a few kinds of bond are examined in naming a mode's motion, so it may also stretch others.", "The magnetic order has less symmetry than the atoms, and the modes are averaged over its domains, so any splitting that it causes is left out.", "The lines are at their harmonic, transverse frequencies, and a negative one is imaginary. Stability away from Γ wasn't calculated. Intensities are areas, averaged over directions and for a mole of the formula as it's written. A relative one has the largest as 100, and is null where symmetry forbids the line. Brackets give the direction of the field that is absorbed. Only the main shares of the kinetic energy are given.", "The remaining notes are on the crystal's structure and ground state.", "The ground state's band edges weren't searched for again with spin–orbit coupling, so its gap with that may be too wide. The ground state's two gaps alone don't show whether spin–orbit coupling has inverted the bands.", "The magnetic orders were compared without spin–orbit coupling, which is strong on Ir, and can change which is lowest.", "r²SCAN can choose the wrong magnetic order, or give one to a crystal that really has none."], "caution": "Some of these results are doubtful; see the notes after them.", "structure": {"cell": {"a": 11.264, "b": 7.446, "c": 7.608}, "sites": [["La", "4a", 0, 0, 0], ["La", "8g", 0.2208, 0.3156, 0.25], ["Ir", "4b", 0, 0.5, 0], ["O", "4c", 0, 0.4112, 0.25], ["O", "8g", 0.1299, 0.031, 0.25], ["O", "16h", 0.1249, 0.3199, 0.542]], "relaxed_in": "r²SCAN", "starting_structure": "a calculated one from the Materials Project"}, "values": {"infrared_active_lines": 29, "strongest_line_cm-1": null, "as_calculated_for_the_unstable_structure": {"strongest_line_cm-1": 382, "its_intensity_km_per_mol": 1388, "total_intensity_km_per_mol": 11771, "highest_polar_longitudinal_frequency_cm-1": 637, "lines": [{"frequency_cm-1": -110, "symmetry": "B2g", "relative_intensity": null, "raman_active": true, "kinetic_energy": "La 55%, O 45%"}, {"frequency_cm-1": 13, "symmetry": "B1u (∥ c)", "relative_intensity": 0, "raman_active": false, "kinetic_energy": "La 93%"}, {"frequency_cm-1": 34, "symmetry": "B2u (∥ b)", "relative_intensity": 20, "raman_active": false, "kinetic_energy": "La 80%"}, {"frequency_cm-1": 83, "symmetry": "Au", "relative_intensity": null, "raman_active": false, "kinetic_energy": "La 81%"}, {"frequency_cm-1": 87, "symmetry": "Ag", "relative_intensity": null, "raman_active": true, "kinetic_energy": "La 96%"}, {"frequency_cm-1": 94, "symmetry": "B3u (∥ a)", "relative_intensity": 0, "raman_active": false, "kinetic_energy": "La 69%, Ir 22%"}, {"frequency_cm-1": 101, "symmetry": "B1u (∥ c)", "relative_intensity": 0, "raman_active": false, "kinetic_energy": "La 69%, Ir 18%"}, {"frequency_cm-1": 102, "symmetry": "B1g", "relative_intensity": null, "raman_active": true, "kinetic_energy": "La 89%"}, {"frequency_cm-1": 111, "symmetry": "B1g", "relative_intensity": null, "raman_active": true, "kinetic_energy": "O 94%"}, {"frequency_cm-1": 112, "symmetry": "B1u (∥ c)", "relative_intensity": 3, "raman_active": false, "kinetic_energy": "Ir 56%, O 29%"}, {"frequency_cm-1": 113, "symmetry": "B2u (∥ b)", "relative_intensity": 37, "raman_active": false, "kinetic_energy": "La 63%, O 19%, Ir 17%"}, {"frequency_cm-1": 117, "symmetry": "Au", "relative_intensity": null, "raman_active": false, "kinetic_energy": "La 88%"}, {"frequency_cm-1": 128, "symmetry": "B2u (∥ b)", "relative_intensity": 3, "raman_active": false, "kinetic_energy": "La 76%, Ir 18%"}, {"frequency_cm-1": 130, "symmetry": "B1u (∥ c)", "relative_intensity": 10, "raman_active": false, "kinetic_energy": "La 49%, Ir 46%"}, {"frequency_cm-1": 140, "symmetry": "Ag", "relative_intensity": null, "raman_active": true, "kinetic_energy": "La 98%"}, {"frequency_cm-1": 142, "symmetry": "B2g", "relative_intensity": null, "raman_active": true, "kinetic_energy": "O 87%"}, {"frequency_cm-1": 147, "symmetry": "Au", "relative_intensity": null, "raman_active": false, "kinetic_energy": "Ir 54%, O 25%, La 21%"}, {"frequency_cm-1": 160, "symmetry": "B3u (∥ a)", "relative_intensity": 37, "raman_active": false, "kinetic_energy": "La 59%, O 23%, Ir 18%"}, {"frequency_cm-1": 161, "symmetry": "B3g", "relative_intensity": null, "raman_active": true, "kinetic_energy": "La 88%"}, {"frequency_cm-1": 181, "symmetry": "B1g", "relative_intensity": null, "raman_active": true, "kinetic_energy": "La 85%, O 15%"}, {"frequency_cm-1": 191, "symmetry": "B2u (∥ b)", "relative_intensity": 3, "raman_active": false, "kinetic_energy": "Ir 68%, La 19%"}, {"frequency_cm-1": 207, "symmetry": "B2u (∥ b)", "relative_intensity": 2, "raman_active": false, "kinetic_energy": "La 81%, Ir 17%"}, {"frequency_cm-1": 217, "symmetry": "B3u (∥ a)", "relative_intensity": 1, "raman_active": false, "kinetic_energy": "La 78%"}, {"frequency_cm-1": 223, "symmetry": "B2g", "relative_intensity": null, "raman_active": true, "kinetic_energy": "O 79%, La 21%"}, {"frequency_cm-1": 241, "symmetry": "Au", "relative_intensity": null, "raman_active": false, "kinetic_energy": "O 85%"}, {"frequency_cm-1": 258, "symmetry": "B1u (∥ c)", "relative_intensity": 74, "raman_active": false, "kinetic_energy": "O 76%, Ir 15%"}, {"frequency_cm-1": 261, "symmetry": "Ag", "relative_intensity": null, "raman_active": true, "kinetic_energy": "O 99%"}, {"frequency_cm-1": 272, "symmetry": "B3g", "relative_intensity": null, "raman_active": true, "kinetic_energy": "O 90%"}, {"frequency_cm-1": 273, "symmetry": "B2u (∥ b)", "relative_intensity": 39, "raman_active": false, "kinetic_energy": "O 64%, Ir 20%, La 16%"}, {"frequency_cm-1": 281, "symmetry": "B1g", "relative_intensity": null, "raman_active": true, "kinetic_energy": "O 95%"}, {"frequency_cm-1": 286, "symmetry": "B1u (∥ c)", "relative_intensity": 19, "raman_active": false, "kinetic_energy": "O 81%"}, {"frequency_cm-1": 294, "symmetry": "B3u (∥ a)", "relative_intensity": 74, "raman_active": false, "kinetic_energy": "O 78%, La 21%"}, {"frequency_cm-1": 305, "symmetry": "B1g", "relative_intensity": null, "raman_active": true, "kinetic_energy": "O 93%"}, {"frequency_cm-1": 312, "symmetry": "B3u (∥ a)", "relative_intensity": 4, "raman_active": false, "kinetic_energy": "O 85%"}, {"frequency_cm-1": 321, "symmetry": "Au", "relative_intensity": null, "raman_active": false, "kinetic_energy": "O 93%"}, {"frequency_cm-1": 331, "symmetry": "B2g", "relative_intensity": null, "raman_active": true, "kinetic_energy": "O 99%"}, {"frequency_cm-1": 332, "symmetry": "Au", "relative_intensity": null, "raman_active": false, "kinetic_energy": "O 93%"}, {"frequency_cm-1": 337, "symmetry": "B1g", "relative_intensity": null, "raman_active": true, "kinetic_energy": "O 92%"}, {"frequency_cm-1": 344, "symmetry": "B3g", "relative_intensity": null, "raman_active": true, "kinetic_energy": "O 99%"}, {"frequency_cm-1": 345, "symmetry": "Ag", "relative_intensity": null, "raman_active": true, "kinetic_energy": "O 99%"}, {"frequency_cm-1": 348, "symmetry": "B2g", "relative_intensity": null, "raman_active": true, "kinetic_energy": "O 90%"}, {"frequency_cm-1": 350, "symmetry": "B3u (∥ a)", "relative_intensity": 69, "raman_active": false, "kinetic_energy": "O 96%"}, {"frequency_cm-1": 362, "symmetry": "B1u (∥ c)", "relative_intensity": 52, "raman_active": false, "kinetic_energy": "O 90%"}, {"frequency_cm-1": 366, "symmetry": "Ag", "relative_intensity": null, "raman_active": true, "kinetic_energy": "O 97%"}, {"frequency_cm-1": 382, "symmetry": "B2u (∥ b)", "relative_intensity": 100, "raman_active": false, "kinetic_energy": "O 96%"}, {"frequency_cm-1": 393, "symmetry": "B3u (∥ a)", "relative_intensity": 15, "raman_active": false, "kinetic_energy": "O 94%"}, {"frequency_cm-1": 396, "symmetry": "B2u (∥ b)", "relative_intensity": 0, "raman_active": false, "kinetic_energy": "O 96%"}, {"frequency_cm-1": 419, "symmetry": "Ag", "relative_intensity": null, "raman_active": true, "kinetic_energy": "O 99%"}, {"frequency_cm-1": 421, "symmetry": "B1g", "relative_intensity": null, "raman_active": true, "kinetic_energy": "O 100%"}, {"frequency_cm-1": 442, "symmetry": "B2u (∥ b)", "relative_intensity": 18, "raman_active": false, "kinetic_energy": "O 98%"}, {"frequency_cm-1": 447, "symmetry": "B3g", "relative_intensity": null, "raman_active": true, "kinetic_energy": "O 99%"}, {"frequency_cm-1": 469, "symmetry": "B3u (∥ a)", "relative_intensity": 37, "raman_active": false, "kinetic_energy": "O 91%"}, {"frequency_cm-1": 493, "symmetry": "B1u (∥ c)", "relative_intensity": 14, "raman_active": false, "kinetic_energy": "O 89%", "motion": "stretches Ir–O"}, {"frequency_cm-1": 502, "symmetry": "B2u (∥ b)", "relative_intensity": 0, "raman_active": false, "kinetic_energy": "O 90%"}, {"frequency_cm-1": 508, "symmetry": "Au", "relative_intensity": null, "raman_active": false, "kinetic_energy": "O 90%", "motion": "stretches Ir–O"}, {"frequency_cm-1": 508, "symmetry": "Ag", "relative_intensity": null, "raman_active": true, "kinetic_energy": "O 100%"}, {"frequency_cm-1": 538, "symmetry": "B2u (∥ b)", "relative_intensity": 72, "raman_active": false, "kinetic_energy": "O 89%", "motion": "stretches Ir–O"}, {"frequency_cm-1": 543, "symmetry": "B3u (∥ a)", "relative_intensity": 76, "raman_active": false, "kinetic_energy": "O 95%", "motion": "stretches Ir–O"}, {"frequency_cm-1": 555, "symmetry": "B1g", "relative_intensity": null, "raman_active": true, "kinetic_energy": "O 100%"}, {"frequency_cm-1": 591, "symmetry": "B1u (∥ c)", "relative_intensity": 67, "raman_active": false, "kinetic_energy": "O 95%", "motion": "stretches Ir–O"}, {"frequency_cm-1": 607, "symmetry": "B3g", "relative_intensity": null, "raman_active": true, "kinetic_energy": "O 100%", "motion": "stretches Ir–O"}, {"frequency_cm-1": 648, "symmetry": "Ag", "relative_intensity": null, "raman_active": true, "kinetic_energy": "O 100%", "motion": "stretches Ir–O"}, {"frequency_cm-1": 665, "symmetry": "B3g", "relative_intensity": null, "raman_active": true, "kinetic_energy": "O 100%", "motion": "stretches Ir–O"}]}}, "ground_state": {"method": "r²SCAN", "program": "dft", "energy_above_hull_meV_per_atom": 0, "magnetic_order": "antiferromagnetic"}, "notes_on_the_results": {"notes": ["In r²SCAN the gap is under 0.3 eV, so the crystal was relaxed again in PBEsol+U, with a U of 2.5 eV on Ir. These results are for that crystal, and the structure that is given is the one from which it began. The new cell is 2.3% smaller, and its gap on the k-mesh is 0.44 eV.", "No line or strength counts as a value, since the structure is unstable.", "The Born charges, as means over directions and each element's atoms, are 4.42 for La, 5.01 for Ir and −2.61 for O. A line's dipole needn't follow from the mean Born charges, since their principal values run from 3.53 to 5.48 for La and from −4.23 to −0.80 for O.", "An imaginary frequency means that in PBEsol+U the crystal would distort along that vibration. Moving the atoms along the vibration at 110i cm⁻¹ would lower the space group to C2/c.", "Spin–orbit coupling may invert the bands, and these values, which leave it out, could then be far off.", "The remaining notes are on the crystal's structure and ground state.", "Without a U, the gap in r²SCAN of a compound with moments on an open d shell can be several times too narrow.", "By the formula's charges, its Ir has four 5d electrons, and in an octahedron spin–orbit coupling usually leaves such an ion with no moment (J = 0). So the real crystal may well have no moments on Ir, and no order of them. In our tests K₂OsBr₆ and Ba₂YIrO₆ kept their moments even with the coupling, though both are really non-magnetic (Warzanowski et al., doi:10.1103/PhysRevB.108.125120, 2023; and Hammerath et al., arXiv:1707.06027, 2017)."]}, "run_times": {"this_property": ["PBEsol+U single point, 8 runs (44 atoms, spin-polarised): from 14 s (18 k-points) to 2.3 min (96 k-points) on 16 vCPUs, summing to 7.5 min.", "PBEsol+U search for the lowest filling of the orbitals (44 atoms, 4 k-points, spin-polarised, light settings): 1.8 min on 4 vCPUs (AMD EPYC).", "PBEsol+U relaxation (44 atoms, 36 k-points, spin-polarised, 8 steps): 2.3 min on 16 vCPUs (AMD EPYC).", "PBEsol+U single point with band energies, 3 runs (44 atoms, 75 k-points, spin-polarised): from 48 s (bands at 32 k-points) to 3.1 min (bands at 17 k-points) on 16 vCPUs, summing to 6.0 min.", "PBEsol+U DFPT Γ-point phonons, permittivity and Born charges with their ground state (44 atoms, 75 k-points, 144-point k-mesh for the field's response in a reduced basis, spin-polarised): 6.9 h on 32 vCPUs (Intel Xeon).", "Together these used 227 vCPU-hours."]}}